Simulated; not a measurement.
{"formula": "CePtAl4Ge2", "space_group": "R-3m", "property": "surface energy and work function", "of": {"face": "(1 0 -1 4)", "termination": "Al, with Al at 0.25 Å and Ge at 0.71 Å beneath it as cut"}, "method": {"name": "r²SCAN on a slab", "program": "dft", "known_error": "In our r²SCAN tests on four faces of Fe and Ni, work functions were 0.25 to 1.0 eV too low, and Fe's mean surface energy matched measurement; other magnets' are untested."}, "notes": ["The slab was started in the crystal's magnetic order, and no other was tried at the face.", "Its f electrons can settle in other orbitals than the crystal's, which isn't checked directly. In our tests that moved a metal's surface energy by about 0.1 J/m², and made an oxide's far too high.", "The surface stress is rough: in our test on one face of a metal, it went from 0.8 to 1.9 N/m with the mesh and the thickness.", "The moments are sizes, for each element's outermost atoms, however deep those lie. Each is within a sphere whose radius is about 0.4 of its atom's shortest bond, so a change in that bond at the face changes the value by that alone.", "The cut breaks 4.1 Al–Al (2.85 to 2.86 Å), 4.1 Al–Ge (2.59 Å), 4.1 Ce–Ge (3.05 Å) and 4.1 Pt–Al (2.53 Å) bonds per nm², besides 4.1 Al–Al (2.99 Å) contacts, for the two new faces together.", "The slab is bare and stoichiometric. A learned potential (PET-OMat) chose its cut and starting positions, from which r²SCAN relaxed it. A reconstruction may have been missed, and no other thickness was tried.", "The values leave out spin–orbit coupling.", "The remaining notes are on the crystal's structure and ground state.", "r²SCAN leaves the 4f electron of trivalent Ce at the Fermi level, which can make an insulator a metal. A partly filled 4f shell has several states in r²SCAN, and a calculation can end in one that is up to 0.1 eV per atom above the lowest.", "r²SCAN can give a metal moments that are too large, or that the real one lacks, and can choose the wrong order."], "caution": "The crystal's structure or ground state is in some doubt; see the notes after the results.", "structure": {"cell": {"a": 4.187, "c": 31.951}, "sites": [["Ce", "3a", 0, 0, 0], ["Pt", "3b", 0, 0, 0.5], ["Al", "6c", 0, 0, 0.1904], ["Al", "6c", 0, 0, 0.4211], ["Ge", "6c", 0, 0, 0.2749]], "relaxed_in": "r²SCAN", "starting_structure": "a calculated one from the Open Quantum Materials Database", "slab": {"atoms": 128, "thickness_A": 13.2, "surface_cell": {"a": 8.38, "b": 23.76, "gamma": 79.8}}}, "values": {"surface_energy_J_per_m2": 0.97, "work_function_eV": 3.9, "tensile_surface_stress_averaged_over_directions_N_per_m": 0.7, "outer_atoms_move_out_from_slab_middle_A": {"Al": -0.3}, "moment_within_spheres_of_topmost_atoms_μB": {"Ce": 1.04}, "their_moment_within_spheres_in_the_crystal_μB": {"Ce": 1.01}}, "ground_state": {"method": "r²SCAN", "program": "dft", "energy_above_hull_meV_per_atom": 0, "magnetic_order": "antiferromagnetic", "kind_of_order_is_decided_in_this_method": false}, "notes_on_the_results": {"notes": ["The remaining notes are on the crystal's structure and ground state.", "The magnetic order is undecided, since the lowest states are too close to rank with confidence."]}, "run_times": {"this_property": ["The learned potential PET-OMat, first guess at the structure, which DFT may not use (32 atoms): 9 s on 4 vCPUs (AMD EPYC).", "The learned potential PET-OMat, screening and relaxations of candidate slabs, 4 runs: from 42 s (at most 96 atoms, 1 face) to 3.0 min (at most 160 atoms, 4 faces) on 16 vCPUs (AMD EPYC), summing to 7.8 min.", "r²SCAN relaxation in a fixed cell, 3 runs (spin-polarised, cell with vacuum): from 3.7 min (32 atoms, 25 k-points, 4 steps) to 18 min (64 atoms, 20 k-points, 8 steps) on 16 vCPUs (AMD EPYC), summing to 38 min.", "r²SCAN single point, 6 runs (spin-polarised): from 3.4 min (32 atoms, 56 k-points, cell with vacuum) to 22 min (128 atoms, 21 k-points, cell with vacuum) on 16 vCPUs (AMD EPYC), summing to 81 min.", "r²SCAN relaxation in a fixed cell, with its SCF unconverged, 2 runs (64 atoms, 20 k-points, spin-polarised, cell with vacuum): 72 min to 3.1 h each on 16 vCPUs (AMD EPYC).", "r²SCAN relaxation in a fixed cell, out of memory (64 atoms, 20 k-points, spin-polarised, cell with vacuum): 5 s on 32 vCPUs (AMD EPYC).", "Together these used 103 vCPU-hours.", "These runs were for 4 cuts of its faces together."]}}